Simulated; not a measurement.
{"formula": "Ag2TeS3", "space_group": "Cmc2_1", "property": "surface energy and band edges", "of": {"face": "(0 1 0)", "termination": "S, with Te at 0.23 Å and Ag2S2 at 1.50 Å beneath it as cut"}, "method": {"name": "r²SCAN+rVV10 on a slab, with HSE06 for the band edges that are marked so", "program": "dft", "known_error": "In our tests on ten faces, ionisation energies were on average 0.4 eV off in HSE06 and 0.8 in r²SCAN, and up to 1.1 and 1.7 too low (MgO), and seven faces' affinities 0.3 and 0.4 eV off on average, and up to 0.9 and 1.2; the surface energy is untested."}, "notes": ["The cut isn't flat, but goes round some atoms.", "The cut breaks 5.7 Ag–S (2.68 Å) bonds per nm², for the two new faces together.", "The slab is bare and stoichiometric. A learned potential (PET-OMat) chose its cut and starting positions, from which r²SCAN+rVV10 relaxed it, with its middle held. A reconstruction may have been missed.", "The values leave out spin–orbit coupling.", "The remaining notes are on the crystal's structure and ground state.", "r²SCAN+rVV10 puts Cu's and Ag's filled d levels too high, so such a compound's gap is typically 0.6 to 1.1 eV too narrow, and can close."], "caution": "The crystal's structure or ground state is in some doubt; see the notes after the results.", "structure": {"cell": {"a": 11.06, "b": 8.575, "c": 6.36}, "sites": [["Ag", "8b", 0.1581, 0.1452, 0], ["Te", "4a", 0, 0.2896, 0.4658], ["S", "4a", 0, 0.3168, 0.838], ["S", "8b", 0.1772, 0.1384, 0.4011]], "relaxed_in": "r²SCAN+rVV10", "starting_structure": "a calculated one from the Alexandria database", "slab": {"atoms": 60, "thickness_A": 21.4, "surface_cell": {"a": 6.36, "b": 11.06, "gamma": 90.0}}}, "values": {"surface_energy_J_per_m2": 0.24, "ionisation_energy_eV": 5.43, "electron_affinity_eV": 3.8, "ionisation_energy_hse06_eV": 5.86, "electron_affinity_hse06_eV": 3.6, "gap_at_face_eV": 1.63, "tensile_surface_stress_averaged_over_directions_N_per_m": 0.1, "outer_atoms_move_out_from_slab_middle_A": {"S": -0.1}}, "ground_state": {"method": "r²SCAN+rVV10", "program": "dft", "energy_above_hull_meV_per_atom": 56, "magnetic_order": "none"}, "notes_on_the_results": {"notes": ["Another cut of this face gives 0.23 J/m².", "The remaining notes are on the crystal's structure and ground state.", "The crystal lies 56 meV per atom above another structure of this formula, a measured one (COD 1509712) in space group Cc."]}, "run_times": {"this_property": ["The learned potential PET-OMat, first guess at the structure, which DFT may not use (12 atoms): 12 s on 4 vCPUs (AMD EPYC).", "The learned potential PET-OMat, screening and relaxations of candidate slabs, 3 runs (at most 128 atoms): from 71 s (1 face) to 5.2 min (12 faces) on 16 vCPUs (AMD EPYC), summing to 7.7 min.", "r²SCAN+rVV10 relaxation in a fixed cell, 8 runs (cell with vacuum): from 18 s (24 atoms, 6 k-points, 7 steps) to 63 s (60 atoms, 6 k-points, 8 steps) on 16 vCPUs, summing to 4.7 min.", "r²SCAN+rVV10 single point, 7 runs (cell with vacuum): from 15 s (24 atoms, 12 k-points) to 35 s (60 atoms, 8 k-points) on 16 vCPUs (AMD EPYC), summing to 2.6 min.", "r²SCAN+rVV10 single point, 8 runs: from 10 s (24 atoms, 4 k-points, cell with vacuum) to 51 s (24 atoms, 12 k-points, cell with vacuum) on 4 vCPUs, summing to 3.0 min.", "r²SCAN+rVV10 single point with band energies, 4 runs (cell with vacuum): from 34 s (36 atoms, 12 k-points, bands at 16 k-points) to 2.4 min (60 atoms, 8 k-points, bands at 14 k-points) on 16 vCPUs, summing to 4.7 min.", "r²SCAN+rVV10 single point with band energies, 2 runs (12 atoms, 36 k-points, bands at 1 k-point): 16 s each on 4 vCPUs (Intel Xeon).", "HSE06 single point with band energies (12 atoms, 36 k-points, bands at 5 k-points): 23 s on 16 vCPUs (AMD EPYC).", "HSE06 single point, 4 runs (4 k-points, cell with vacuum): from 21 s (24 atoms) to 77 s (36 atoms) on 16 vCPUs (AMD EPYC), summing to 2.9 min.", "Together these used 6.4 vCPU-hours.", "These runs were for 4 cuts of its faces together."]}}